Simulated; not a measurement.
{"formula": "Ba4Pd3Pt", "space_group": "Pmm2", "property": "optical response and colour of a metal", "method": {"name": "r²SCAN", "program": "dft", "known_error": "In our tests on 21 metals, its reflectance near 633 nm missed the measured one by 4 percentage points in the median, but by 19 to 28 in copper, TiN and AuAl₂, and in an earlier test by 38 in VN."}, "notes": ["The spectrum is that of independent particles, without local fields or spin–orbit coupling. The free electrons' damping isn't calculated, but taken as 0.1 eV. The transitions between bands are smeared by 0.1 eV, and their lifetimes, which would smooth peaks and dips, are left out.", "A reflectance is a flat surface's at normal incidence, and the colour is that of its mirror reflection in daylight. They and ε are means over polarisations. The film is free-standing and has that mean ε, and the sunlight is AM1.5G. The sphere is far smaller than the wavelength, and a value for a range is a mean over photon energy. The dip is the lowest clear local minimum from 390 to 750 nm, and its place is only rough."], "caution": "Some of these results are doubtful; see the notes after them.", "structure": {"cell": {"a": 4.412, "b": 4.682, "c": 11.74}, "sites": [["Ba", "1a", 0, 0, 0], ["Ba", "1b", 0, 0.5, 0.2723], ["Ba", "1c", 0.5, 0, 0.5009], ["Ba", "1d", 0.5, 0.5, 0.7811], ["Pd", "1a", 0, 0, 0.7077], ["Pd", "1b", 0, 0.5, 0.5716], ["Pd", "1c", 0.5, 0, 0.2082], ["Pt", "1d", 0.5, 0.5, 0.0647]], "relaxed_in": "r²SCAN", "starting_structure": "a calculated one from the Alexandria database"}, "values": {"unscreened_plasma_energy_of_free_electrons_eV": null, "polarisation_of_plasmon_and_onset": "none, as they are those of the mean ε", "lowest_plasmon_eV": null, "interband_onset_eV": null, "reflectance_percent": {"450 nm": 40, "550 nm": 43, "633 nm": 41, "650 nm": 41}, "permittivity_at_633_nm": {"ε1": 4.0, "ε2": 11}, "dip_in_reflectance": {"wavelength_nm": 460, "reflectance_percent": 39}, "interband_ε2": {"0.5 eV": 31, "0.75 eV": 24, "1 eV": 23, "1.25 eV": 22, "1.5 eV": 16, "2 eV": 11, "3 eV": 12, "5 eV": 4.3}, "colour_CIELAB": {"L*": 71, "a*": -1, "b*": 3, "C*": 3}, "sunlight_absorbed_by_an_opaque_piece_percent": 54, "daylight_through_a_10_nm_film_percent": 37, "width_of_hyperbolic_range_eV": 0.0, "absorption_of_a_small_sphere_in_water_um2_per_um3": {"400 to 700 nm": 17, "700 to 1350 nm": 6.7}, "mean_interband_ε2_from_800_to_2500_nm": 22}, "ground_state": {"method": "r²SCAN", "program": "dft", "energy_above_hull_meV_per_atom": 14, "magnetic_order": "none"}, "notes_on_the_results": {"notes": ["In this method it is a semimetal, whose few free carriers depend on how the Fermi level is smeared. Their plasma energy comes out about 1.3 eV (1.1 along a, 1.6 along b and 1.1 along c), which is too rough to count as a value, and the plasmon gets none either.", "Up to 8 eV, the mean ε₂ of the transitions between bands has a local peak of 13 at 3.2 eV. It is already over 1 at 0.3 eV, the lowest energy that is looked at, so no onset is given.", "At 633 nm, by axis, ε is 6.8 + 9.4i along a, −2.5 + 14i along b and 7.7 + 10i along c. Depending on the polarisation, it reflects 35% along a, 52% along b and 37% along c, a contrast of 17 points.", "The absorption of a small sphere of it in water has no strong, clear peak between 0.5 and 5 eV, but rises to 119 μm² per μm³ by 5 eV. The sphere's plasmon needs ε₁ near −3.5 and a small ε₂.", "From 5.87 eV to 7.75 eV, ε₁ is negative for one polarisation and positive for another, and that is the widest of several such stretches. But to count as hyperbolic it has to be larger in size than ε₂ in both, and no such range is 0.05 eV wide. Within that stretch it comes nearest at 7.28 eV, where ε is −0.67 + 2.3i along a, 0.72 + 2.4i along b and 0.01 + 2.3i along c."]}, "run_times": {"this_property": ["r²SCAN single point with independent-particle optics (8 atoms, 240 k-points, 120-point k-mesh for the optics, 162 bands, k·p interpolation between the k-points): 2.3 min on 4 vCPUs (AMD EPYC)."]}}